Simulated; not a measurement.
{"formula": "Ca7VN6", "space_group": "Pbcn", "property": "orbital make-up of the electronic states", "method": {"name": "r²SCAN, with Löwdin's projections of the states", "program": "our DFT code", "known_error": "In our tests on 61 crystals, our DFT code and VASP agreed within 0.05 eV on a centre and 1 point on a share nine times in ten, but another choice of orbitals often changes a share by 10 to 60% of itself, and typically moves a centre by 0.1 eV, or by 0.3 for an early metal's d and 0.7 for a metal's p."}, "notes": ["Our DFT code projects the states on free atoms' orbitals, made orthogonal by Löwdin's method, and our own script averages over energy, so counts and shares are approximate.", "A shell's centre is the mean energy of the middle 80% of its filled states, over all its element's atoms, and its marks are the means around their 10% and 90% points. Its count includes its share of the bonds, so a formally empty shell has one too.", "What a shell has below the lowest energy that is counted, as in the 2s bands of N, O and F, is left out, so its count can be short.", "Energies are from the valence-band top, and states are counted down to −12 eV. A shell may have gaps between its marks, so its centre is a mean and needn't be a level. Weight in a distant band can pull a mark far out, and the centre too.", "The shares of the highest filled and the lowest empty state are means over any states that are degenerate with them. Those within 0.3 eV can differ, since a flatter band nearby can outweigh that state.", "The rest of the states lies in shells that aren't named, such as most elements' outer s, or in no orbital, as between the atoms. Most metals' empty p shells aren't projected on, so their neighbours' counts and shares take in part of that weight.", "The empty d shell of Ca is projected on for the shares, and not for the counts.", "The d shell of Ca is wide enough to take in part of the neighbours' states, so its weight in the filled states can be too high.", "The remaining notes are on the crystal's structure and ground state.", "r²SCAN can choose the wrong magnetic order, or give one to a crystal that really has none."], "caution": "The crystal's structure or ground state is in some doubt; see the notes after the results.", "values": {"filled_shells": {"V 3d": {"electrons_per_atom": 3.3, "centre_eV": -4.59, "lower_mark_eV": -5.1, "upper_mark_eV": -2.5}, "N 2p": {"electrons_per_atom": 4.7, "centre_eV": -3.45, "lower_mark_eV": -4.9, "upper_mark_eV": -2.4}}, "shares_within_0.3_eV_of_the_valence_band_top_percent": {"Ca 3d": 47, "V 3d": 20, "N 2p": 8, "the rest": 26}, "shares_within_0.3_eV_of_the_conduction_band_bottom_percent": {"Ca 3d": 47, "V 3d": 26, "N 2p": 8, "the rest": 19}, "shares_of_the_highest_filled_state_percent": {"Ca 3d": 45, "V 3d": 20, "N 2p": 10, "the rest": 25}, "shares_of_the_lowest_empty_state_percent": {"Ca 3d": 43, "V 3d": 25, "N 2p": 6, "the rest": 27}}, "structure": {"cell": {"a": 11.002, "b": 6.276, "c": 12.868}, "sites": [["Ca", "4c", 0, 0.0546, 0.25], ["Ca", "8d", 0.0356, 0.2306, 0.5217], ["Ca", "8d", 0.2106, 0.3893, 0.1199], ["Ca", "8d", 0.2332, 0.3404, 0.872], ["V", "4c", 0, 0.5563, 0.25], ["N", "8d", 0.0589, 0.3895, 0.3545], ["N", "8d", 0.1233, 0.2735, 0.7027], ["N", "8d", 0.1636, 0.0859, 0.9952]], "relaxed_in": "r²SCAN", "starting_structure": "a calculated one from the Materials Project"}, "ground_state": {"method": "r²SCAN", "program": "our DFT code", "energy_above_hull_meV_per_atom": 83, "magnetic_order": "antiferromagnetic"}, "notes_on_the_results": {"notes": ["The remaining notes are on the crystal's structure and ground state.", "In r²SCAN, a gap as narrow as this crystal's is often half the real one, or less."]}, "run_times": {"this_property": ["Our DFT code, r²SCAN single point with density of states, 2 runs (112 atoms, 3×3×3 k-mesh, 5×5×5 k-mesh for the density of states, spin-polarised): 39 to 60 min each on 16 vCPUs (Intel Xeon).", "Of these, the runs added for the analysis of the shells (methods run: r²SCAN) used 16 vCPU-hours.", "Of these, the runs added for the analysis of the band edges (methods run: r²SCAN) used 10 vCPU-hours.", "A calculation may also rest on runs that weren't added for it."]}}